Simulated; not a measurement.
{"formula": "Cs3Dy3ZrS8", "space_group": "R-3m", "property": "refractive index and optical absorption", "method": {"name": "r²SCAN+rVV10 by independent particles, moved to HSE06's gap, without excitons, local fields, phonons or spin–orbit coupling", "program": "our DFT code", "known_error": "We have no test with 4f electrons held in the core, and in our tests on 54 other crystals with direct gaps over 1.2 eV, it missed the refractive index measured below the gap by 3% on average."}, "notes": ["The 4f electrons of Dy are held in the core, so every transition from or to them is missing, and the real crystal can absorb light below these onsets.", "The onsets share the error of HSE06's gap. In our tests on six semiconductors with 4f electrons in the core, HSE06's gap was narrower than the measured one, mostly an edge of absorption, by 0.35 eV on average and by up to 0.6.", "The remaining notes are on the crystal's structure and ground state.", "Dy is calculated as trivalent, with its 4f electrons held in the core, so their moment and levels are left out. Its PAW file is pslibrary's, regenerated with an added f projector that was set by agreement with VASP.", "The gap in r²SCAN+rVV10 is usually too narrow, but the 4f levels that are left out, above all Pr's and Tb's, can really lie inside a wide gap, and make the real one narrower still."], "structure": {"cell": {"a": 7.906, "c": 24.442}, "sites": [["Cs", "9d", 0.5, 0, 0.5], ["Dy", "9e", 0.5, 0, 0], ["Zr", "3a", 0, 0, 0], ["S", "6c", 0, 0, 0.2727], ["S", "18h", 0.1587, 0.8413, 0.0589]], "relaxed_in": "r²SCAN+rVV10", "starting_structure": "a calculated one from the Alexandria database"}, "values": {"refractive_index_at_long_wavelengths": 2.22, "electronic_permittivity": 4.92, "refractive_index_at_589_nm": 2.35, "refractive_index_at_589_nm_by_polarisation": {"across c": 2.4, "along c": 2.25}, "birefringence_at_long_wavelengths": 0.112, "birefringence_at_589_nm": 0.154, "abbe_number": null, "onset_of_direct_absorption_at_1_per_μm_eV": 3.01, "onset_above_band_gap_eV": 0.38, "onset_of_direct_absorption_at_10_per_μm_eV": 3.47, "direct_absorption_at_589_nm_per_μm": 0, "efficiency_of_an_ideal_solar_cell_0.5_μm_thick_by_direct_absorption_percent": 4.1}, "ground_state": {"method": "r²SCAN+rVV10", "program": "our DFT code", "energy_above_hull_meV_per_atom": 4, "magnetic_order_without_4f_moments": "none"}, "notes_on_the_results": {"notes": ["Every transition is moved up by 0.58 eV, which makes the least direct gap 2.64 eV, as in HSE06. That is also its band gap.", "The transition across r²SCAN+rVV10's least direct gap, at Γ, is forbidden or nearly so: its Kane energy 2|p|²/m is under 0.01 eV. The first transition at that point whose mean Kane energy is 1 eV or more lies 0.68 eV higher.", "Direct absorption that is under 1 per μm, but can still matter in a thick piece, begins at the least direct gap of 2.64 eV.", "Some polarisation reaches 1 per μm at 2.98 eV, and at 3.33 eV all of them do, a spread of 0.35 eV. By axis, it is first reached at 2.98 eV across c and 3.33 eV along c.", "Up to 10 eV, the mean ε₂, smoothed by 0.1 eV, has peaks of 5.1 at 3.9 eV and 7.2 at 7.7 eV.", "The mean index rises by 0.1243 from 656 to 486 nm, for an Abbe number of 10.9, which doesn't count, since the crystal absorbs at or near those wavelengths.", "Sunlight (AM1.5G) offers 4.6 mA/cm² above the band gap of 2.64 eV, of which a film 500 nm thick on a mirror, with no reflection at its front, absorbs 1.9. With only the radiative loss of a perfect absorber with that gap, a film's efficiency would be 4.1%."]}, "run_times": {"this_property": ["Our DFT code, HSE06 single point with band energies (15 atoms, 25 k-points, bands at 4 k-points): 2.4 min on 16 vCPUs (Intel Xeon).", "Our DFT code, r²SCAN+rVV10 single point with independent-particle optics (15 atoms, 50 k-points, 158 bands, k·p interpolation between the k-points): 91 s on 4 vCPUs (Intel Xeon).", "Our DFT code, r²SCAN+rVV10 single point with independent-particle optics (15 atoms, 50 k-points, 1 k-point for the optics, 49 empty bands): 73 s on 4 vCPUs (Intel Xeon).", "Together these used 49 vCPU-minutes."]}}